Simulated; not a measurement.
{"formula": "Zr6AgC4", "space_group": "Cmcm", "property": "plasma frequency and Fermi velocity", "method": {"name": "r²SCAN", "program": "The DFT code and BoltzTraP2 26.3.1", "known_error": "In our tests on 28 metals, its plasma frequencies missed the measured ones by 13% in the median and were mostly too high, most of all in the magnets Fe and FeSn, at 1.7 and 2.6 times the measured."}, "notes": ["BoltzTraP2 interpolated the bands from 2069 irreducible k-points. The sums over the Fermi surface are at 300 K, without spin–orbit coupling. The plasma frequency is Drude's, unscreened. All electrons are taken to have one mean free path λ, which isn't calculated. Correlations that make electrons heavier are left out."], "values": {"plasma_frequency_eV": 2.34, "rms_fermi_velocity_1e5_m_per_s": 2.89, "resistivity_times_mean_free_path_1e-16_ohm_m2": 28.3, "lowest_plasma_frequency_eV": 1.61, "highest_plasma_frequency_eV": 2.85, "resistivity_times_mean_free_path_along_best_axis_1e-16_ohm_m2": 19.6, "resistivity_times_mean_free_path_along_worst_axis_1e-16_ohm_m2": 50.8}, "structure": {"cell": {"a": 3.38, "b": 11.279, "c": 17.851}, "sites": [["Zr", "4a", 0, 0, 0], ["Zr", "4c", 0, 0.1464, 0.25], ["Zr", "8f", 0, 0.2754, 0.5769], ["Zr", "8f", 0, 0.463, 0.1483], ["Ag", "4c", 0, 0.839, 0.25], ["C", "8f", 0, 0.0892, 0.1217], ["C", "8f", 0, 0.3609, 0.0392]], "relaxed_in": "r²SCAN", "starting_structure": "a calculated one from the Alexandria database"}, "ground_state": {"method": "r²SCAN", "program": "dft", "energy_above_hull_meV_per_atom": 32, "magnetic_order": "none"}, "notes_on_the_results": {"notes": ["The plasma frequency is 2.85 eV along a, 2.39 along b and 1.61 along c, with a root mean square of 2.34. On their own k-mesh, these sums have 0.39 states per eV and atom at the Fermi level.", "The resistivity times λ is 19.6 × 10⁻¹⁶ Ω m² along a, 28.5 along b and 50.8 along c, with a harmonic mean of 28.3."]}, "run_times": {"this_property": ["r²SCAN single point with band energies, 10 runs (22 atoms, 160 k-points): from 22 s (bands at 54 k-points) to 2.9 min (bands at 1,034 k-points) on 16 vCPUs, summing to 14 min.", "BoltzTraP2, band interpolation and Boltzmann transport, 5 runs (22 atoms, 9 bands): from 3 s (54 irreducible k-points) to 24 s (2,069 irreducible k-points) on 4 vCPUs (AMD EPYC), summing to 41 s.", "Together these used 3.9 vCPU-hours."]}}